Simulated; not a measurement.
{"formula": "C9H10NO12Tb", "space_group": "P-1", "property": "electric field gradients and quadrupole couplings", "method": {"name": "r²SCAN+rVV10", "program": "our DFT code", "known_error": "In our tests on 74 crystals, 83 quadrupole couplings of various elements lay typically 10% from the measured ones, and within 25% four times in five, though small ones can be far off."}, "notes": ["The gradients are for atoms at rest. Vzz is the tensor's principal value of largest size. A coupling is the size of eQVzz/h, for the isotope's tabulated quadrupole moment Q (Stone, IAEA, INDC(NDS)-0833, 2021). A site's number counts its element's sites in the structure's order.", "Our tests had no ²H, and no ¹⁴N in a molecule. Where water or a CH₃, NH₃ or NH₄ group turns, a measured coupling is an average, and can be far smaller.", "Any hyperfine field from the 4f moments of Tb is left out.", "The remaining notes are on the crystal's structure and ground state.", "Tb is calculated as trivalent, with its 4f electrons held in the core, so their moment and levels are left out. Its PAW file is pslibrary's, regenerated with an added f projector that was set by agreement with VASP.", "Tb's filled 4f level can really lie above the anions' bands, and narrow the gap greatly.", "The gap in r²SCAN+rVV10 is usually too narrow, unless a real 4f level lies inside it."], "caution": "Some of these results are doubtful; see the notes after them.", "values": {"sites": {"N": {"Vzz_1e21_V_per_m2": -8.18, "asymmetry": 0.29, "Vzz_axis": "at 60° to its shortest bond (to C)", "isotope": "14N", "quadrupole_coupling_size_MHz": 4.04, "highest_NQR_line_MHz": 3.32}, "H1": {"Vzz_1e21_V_per_m2": 1.76, "asymmetry": 0.14, "isotope": "2H", "quadrupole_coupling_size_MHz": 0.122, "highest_NQR_line_MHz": 0.096}, "H2": {"Vzz_1e21_V_per_m2": 3.71, "asymmetry": 0.11, "isotope": "2H", "quadrupole_coupling_size_MHz": 0.256, "highest_NQR_line_MHz": 0.199}, "H3": {"Vzz_1e21_V_per_m2": 3.19, "asymmetry": 0.14, "isotope": "2H", "quadrupole_coupling_size_MHz": 0.22, "highest_NQR_line_MHz": 0.173}, "H4": {"Vzz_1e21_V_per_m2": 2.94, "asymmetry": 0.12, "isotope": "2H", "quadrupole_coupling_size_MHz": 0.203, "highest_NQR_line_MHz": 0.158}, "H5": {"Vzz_1e21_V_per_m2": 2.78, "asymmetry": 0.08, "isotope": "2H", "quadrupole_coupling_size_MHz": 0.192, "highest_NQR_line_MHz": 0.148}, "H6": {"Vzz_1e21_V_per_m2": 3.53, "asymmetry": 0.12, "isotope": "2H", "quadrupole_coupling_size_MHz": 0.244, "highest_NQR_line_MHz": 0.19}, "H7": {"Vzz_1e21_V_per_m2": 3.2, "asymmetry": 0.11, "isotope": "2H", "quadrupole_coupling_size_MHz": 0.221, "highest_NQR_line_MHz": 0.172}, "H8": {"Vzz_1e21_V_per_m2": 2.96, "asymmetry": 0.14, "isotope": "2H", "quadrupole_coupling_size_MHz": 0.205, "highest_NQR_line_MHz": 0.161}, "H9": {"Vzz_1e21_V_per_m2": 3.38, "asymmetry": 0.14, "isotope": "2H", "quadrupole_coupling_size_MHz": 0.234, "highest_NQR_line_MHz": 0.183}, "H10": {"Vzz_1e21_V_per_m2": 3.08, "asymmetry": 0.15, "isotope": "2H", "quadrupole_coupling_size_MHz": 0.213, "highest_NQR_line_MHz": 0.168}, "Tb": {"Vzz_1e21_V_per_m2": null}, "C1": {"Vzz_1e21_V_per_m2": 3.36, "asymmetry": 0.33}, "C2": {"Vzz_1e21_V_per_m2": 2.43, "asymmetry": 0.63}, "C3": {"Vzz_1e21_V_per_m2": 2.51, "asymmetry": 0.66}, "C4": {"Vzz_1e21_V_per_m2": 2.63, "asymmetry": 0.34}, "C5": {"Vzz_1e21_V_per_m2": 3.83, "asymmetry": 0.47}, "C6": {"Vzz_1e21_V_per_m2": 3.45, "asymmetry": 0.3}, "C7": {"Vzz_1e21_V_per_m2": 2.74, "asymmetry": 0.24}, "C8": {"Vzz_1e21_V_per_m2": 3.41, "asymmetry": 0.18}, "C9": {"Vzz_1e21_V_per_m2": 3.77, "asymmetry": 0.26}, "O1": {"Vzz_1e21_V_per_m2": -14.0, "asymmetry": 0.23, "isotope": "17O", "quadrupole_coupling_size_MHz": 8.68, "highest_NQR_line_MHz": 2.58}, "O2": {"Vzz_1e21_V_per_m2": -13.3, "asymmetry": 0.33, "isotope": "17O", "quadrupole_coupling_size_MHz": 8.26, "highest_NQR_line_MHz": 2.42}, "O3": {"Vzz_1e21_V_per_m2": 11.8, "asymmetry": 0.11, "isotope": "17O", "quadrupole_coupling_size_MHz": 7.28, "highest_NQR_line_MHz": 2.18}, "O4": {"Vzz_1e21_V_per_m2": -10.9, "asymmetry": 0.92, "isotope": "17O", "quadrupole_coupling_size_MHz": 6.77, "highest_NQR_line_MHz": 1.81}, "O5": {"Vzz_1e21_V_per_m2": -13.7, "asymmetry": 0.48, "isotope": "17O", "quadrupole_coupling_size_MHz": 8.46, "highest_NQR_line_MHz": 2.44}, "O6": {"Vzz_1e21_V_per_m2": -12.6, "asymmetry": 0.8, "isotope": "17O", "quadrupole_coupling_size_MHz": 7.81, "highest_NQR_line_MHz": 2.13}, "O7": {"Vzz_1e21_V_per_m2": -11.0, "asymmetry": 0.84, "isotope": "17O", "quadrupole_coupling_size_MHz": 6.79, "highest_NQR_line_MHz": 1.84}, "O8": {"Vzz_1e21_V_per_m2": -11.6, "asymmetry": 0.82, "isotope": "17O", "quadrupole_coupling_size_MHz": 7.17, "highest_NQR_line_MHz": 1.95}, "O9": {"Vzz_1e21_V_per_m2": -10.4, "asymmetry": 0.95, "isotope": "17O", "quadrupole_coupling_size_MHz": 6.43, "highest_NQR_line_MHz": 1.72}, "O10": {"Vzz_1e21_V_per_m2": -10.7, "asymmetry": 0.73, "isotope": "17O", "quadrupole_coupling_size_MHz": 6.65, "highest_NQR_line_MHz": 1.84}, "O11": {"Vzz_1e21_V_per_m2": -13.4, "asymmetry": 0.71, "isotope": "17O", "quadrupole_coupling_size_MHz": 8.32, "highest_NQR_line_MHz": 2.31}, "O12": {"Vzz_1e21_V_per_m2": -12.0, "asymmetry": 0.79, "isotope": "17O", "quadrupole_coupling_size_MHz": 7.43, "highest_NQR_line_MHz": 2.03}}}, "structure": {"cell": {"a": 8.632, "b": 8.814, "c": 9.268, "alpha": 77.37, "beta": 81.16, "gamma": 70.31}, "sites": [["N", "2i", 0.0669, 0.2296, 0.4582], ["H", "2i", 0.2028, 0.6148, 0.0032], ["H", "2i", 0.178, 0.9822, 0.9205], ["H", "2i", 0.2205, 1.0382, 0.0574], ["H", "2i", 0.2439, 0.4666, 0.8322], ["H", "2i", 0.372, 0.6745, 0.3458], ["H", "2i", 0.407, 0.3254, 0.0095], ["H", "2i", 0.3572, 0.5771, 0.8141], ["H", "2i", 0.401, 0.0713, 0.8387], ["H", "2i", 0.4326, 0.1671, 0.6793], ["H", "2i", 0.4431, 0.8433, 0.9626], ["Tb", "2i", 0.354, 0.165, 0.3301], ["C", "2i", 0.009, 0.1154, 0.2699], ["C", "2i", 0.0313, 0.299, 0.5776], ["C", "2i", 0.049, 0.8053, 0.595], ["C", "2i", 0.1254, 0.6658, 0.3467], ["C", "2i", 0.1663, 0.5844, 0.2139], ["C", "2i", 0.1714, 0.3354, 0.6248], ["C", "2i", 0.2102, 0.7712, 0.5285], ["C", "2i", 0.2482, 0.7011, 0.4014], ["C", "2i", 0.3431, 0.8086, 0.587], ["O", "2i", 0.0898, 0.927, 0.7821], ["O", "2i", 0.1427, 0.4014, 0.7354], ["O", "2i", 0.1552, 0.6824, 0.0873], ["O", "2i", 0.1601, 0.0985, 0.2234], ["O", "2i", 0.219, 0.4344, 0.2286], ["O", "2i", 0.2652, 1.0016, 0.962], ["O", "2i", 0.3023, 0.51, 0.8897], ["O", "2i", 0.3085, 0.2931, 0.5464], ["O", "2i", 0.3729, 0.9412, 0.5316], ["O", "2i", 0.4326, 0.7027, 0.6797], ["O", "2i", 0.4473, 0.2213, 0.0769], ["O", "2i", 0.4885, 0.0799, 0.7574]], "relaxed_in": "r²SCAN+rVV10", "starting_structure": "a measured one from the Crystallography Open Database"}, "ground_state": {"method": "r²SCAN+rVV10", "program": "our DFT code", "energy_above_hull_meV_per_atom": 101, "magnetic_order_without_4f_moments": "none"}, "notes_on_the_results": {"notes": ["In 10²¹ V/m², Vzz comes out as +7.65 (asymmetry 0.95) at Tb. That isn't given as a value, since the 4f electrons are frozen as a round shell, which leaves out their own gradient.", "By Löwdin's projections, N's p orbital along the axis of Vzz holds 1.54 electrons, and the two across it 1.17 each on average. These counts move charge from anions to cations, so they compare only between sites with like neighbours, and to about 0.03 electron. In our tests such counts followed large changes of a gradient, but not always those of about 10%.", "Where the asymmetry is near 1, Vzz's sign and axis say little."]}, "run_times": {"this_property": ["Our DFT code, r²SCAN+rVV10 single point with electric field gradients (66 atoms, 64 k-points): 41 s on 16 vCPUs (AMD EPYC).", "Our DFT code, r²SCAN+rVV10 single point (66 atoms, 64 k-points): 65 s on 16 vCPUs (AMD EPYC).", "Together these used 28 vCPU-minutes."]}}